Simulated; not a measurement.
{"formula": "YZrRuIr", "space_group": "F-43m", "property": "optical response and colour of a metal", "method": {"name": "r²SCAN", "program": "dft", "known_error": "In our tests on 21 metals, its reflectance near 633 nm missed the measured one by 4 percentage points in the median, but by 19 to 28 in copper, TiN and AuAl₂, and in an earlier test by 38 in VN."}, "notes": ["The spectrum is that of independent particles, without local fields or spin–orbit coupling. The free electrons' damping isn't calculated, but taken as 0.1 eV. The transitions between bands are smeared by 0.1 eV, and their lifetimes, which would smooth peaks and dips, are left out.", "A reflectance is a flat surface's at normal incidence, and the colour is that of its mirror reflection in daylight. They and ε are means over polarisations. The film is free-standing and has that mean ε, and the sunlight is AM1.5G. The sphere is far smaller than the wavelength, and a value for a range is a mean over photon energy. The dip is the lowest clear local minimum from 390 to 750 nm, and its place is only rough.", "The lowest plasmon is taken as the first energy at which ε₁ rises through zero with an ε₂ under 2, or under 5 if that zero is sharp. The strongest peak of energy loss can lie far higher. Over 8 eV ε₁ often grazes zero, so the plasmon can be many eV wide, and another zero could have counted. Its energy hasn't been tested against measurement."], "values": {"unscreened_plasma_energy_of_free_electrons_eV": 3.6, "lowest_plasmon_eV": 10.99, "interband_onset_eV": null, "reflectance_percent": {"450 nm": 39, "550 nm": 46, "633 nm": 53, "650 nm": 54}, "permittivity_at_633_nm": {"ε1": -2.5, "ε2": 15}, "dip_in_reflectance": {"wavelength_nm": 440, "reflectance_percent": 39}, "interband_ε2": {"0.5 eV": 79, "0.75 eV": 52, "1 eV": 47, "1.25 eV": 41, "1.5 eV": 27, "2 eV": 15, "3 eV": 12, "5 eV": 12}, "plasmonic_quality_−ε1/ε2_at_633_nm": 0.16, "colour_CIELAB": {"L*": 74, "a*": 3, "b*": 8, "C*": 9}, "sunlight_absorbed_by_an_opaque_piece_percent": 42, "daylight_through_a_10_nm_film_percent": 32, "absorption_of_a_small_sphere_in_water_um2_per_um3": {"400 to 700 nm": 16, "700 to 1350 nm": 4.6}, "mean_interband_ε2_from_800_to_2500_nm": 47}, "structure": {"cell": {"a": 6.669}, "sites": [["Y", "4a", 0, 0, 0], ["Zr", "4b", 0.5, 0.5, 0.5], ["Ru", "4c", 0.25, 0.25, 0.25], ["Ir", "4d", 0.75, 0.75, 0.75]], "relaxed_in": "r²SCAN", "starting_structure": "a calculated one from the Alexandria database"}, "ground_state": {"method": "r²SCAN", "program": "dft", "energy_above_hull_meV_per_atom": 77, "magnetic_order": "none"}, "notes_on_the_results": {"notes": ["The mean ε₁ first rises through zero at 0.96 eV, but with an ε₂ of 48 that is too damped to count as a plasmon. The lowest zero that is sharp, or has little loss, is the plasmon at 10.99 eV.", "Up to 8 eV, the mean ε₂ of the transitions between bands has local peaks of 24 at 4.0 eV and 10 at 6.3 eV. It is already over 1 at 0.3 eV, the lowest energy that is looked at, so no onset is given. A clear window, in which it stays under 1 just above the plasmon, is looked for only where the plasmon lies under 5 eV.", "Between 0.5 and 5 eV, a small sphere of it in water absorbs with its most prominent peak at 2.44 eV, where its cross-section for each volume is 18 μm² per μm³ and ε is 2.0 + 12i. By 5 eV that cross-section has risen further, to 45. The sphere's plasmon needs ε₁ near −3.5 and a small ε₂."]}, "run_times": {"this_property": ["r²SCAN single point with independent-particle optics (4 atoms, 9×9×9 k-mesh, 73 bands, k·p interpolation between the k-points): 36 s on 4 vCPUs (Intel Xeon)."]}}